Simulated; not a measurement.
{"material": "amorphous SiO₂/largely crystalline HfO₂ with an oxide layer of 75% Sc and 25% Ag", "family": "dipole layers between amorphous silica and largely crystalline hafnia", "design": {"dopant": "Sc", "codopant": "Ag", "share": 25}, "added_cations_1e14_per_cm2": {"Ag": 1.81, "Sc": 5.44}, "method": "Learned potentials made this structure. NEP89 quenched the two films, and PET-MAD relaxed them, and then, with every mass set to 25 u, melted the middle of the stack at 5000 K, held it at 3200 K for 4.5 ps, cooled it to 1400 K in 9 ps and then to 100 K, and relaxed it. r²SCAN at 500 eV (PAW, Γ point, dipole correction) then relaxed it for up to 12 steps, towards 0.12 eV/Å. Atoms tagged 0 stayed where the potentials put them, and those tagged 2 moved as one body. The undoped stacks' and crystalline oxides' values were calculated beforehand in the DFT code, with the same PAW files. A threshold shift is the vacuum step of a blank, which is the same stack with a layer of HfO₂, less this stack's.", "check_against_measurements": "This method missed its check: for six elements, differences between mean shifts were 0.32 V off, where 0.25 was allowed and predicting no change gives 0.44. That supports a large change's direction, and not its size. The other quantities are unchecked. No measured shift was compared for Ag. Measured with Sc alone, in other stacks: −0.05 V for a whole film of its oxide, with fixed charge taken out (Adachi et al., ECS Transactions 11(4), 157, 2007).", "limits": "There is no silicon channel, gate metal or fixed charge, and the layer was put at the interface by hand. The potentials have no explicit long-range electrostatics. PET-MAD's energies favour large dipoles more than r²SCAN's do, so it probably exaggerates differences between layers. The slab's free faces can set its gap. The melt's height is fixed by an assumed volume for each oxide, which the added thickness mostly repeats.", "note": "This is one small glass. Its step scatters from glass to glass by 0.6 to 1.2 V, depending on the layer, so only the mean of many is a prediction. A state's shares are as the DFT code divides it among the atoms, and another division would give other shares.", "zero_of_the_shifts": "The blank only adds HfO₂ to HfO₂, which should shift nothing, yet its vacuum step lies 0.26 ± 0.05 V from that of the stack with no layer, for an unknown cause. So the zero of these shifts is unsure by about that much, and those from the blank were mostly more negative than the measured ones.", "threshold_shift_of_all_cells_V": {"mean": -0.388, "standard_error": 0.074, "cells": 125, "mean_from_the_stack_with_no_layer": -0.122}, "r2SCAN": {"vacuum_step_hafnia_less_silica_eV": 0.29, "slab_gap_eV": 2.403, "highest_filled_state_shares": {"Si": 0.0, "O": 0.95, "Hf": 0.05, "Sc": 0.0, "Ag": 0.0}, "lowest_empty_state_shares": {"Si": 0.03, "O": 0.41, "Hf": 0.04, "Sc": 0.03, "Ag": 0.5}, "threshold_shift_V": -1.906, "largest_force_left_eV_per_angstrom": 0.112, "dopants": {"Ag": {"effective_coordination_number": 3.22, "oxygen_bond_angstrom": 2.344, "share_of_its_oxygens_on_Si": 0.57, "share_of_its_oxygens_on_Hf": 0.29}, "Sc": {"effective_coordination_number": 4.69, "oxygen_bond_angstrom": 2.047, "share_of_its_oxygens_on_Si": 0.39, "share_of_its_oxygens_on_Hf": 0.61}}, "Si_O_Si_bridges": 44, "oxygens_on_one_Si": 8, "O_O_bonds": 0}, "structure_from_the_learned_potentials": {"cell_angstrom": [10.5, 10.5, 29.0], "elements": "Si O Si O O O O O O Si O O O O Si Si O Si O Si O O O O Si O Si Si O O Si O O Si Si Si O O O Si O Si O O O Si Si Si Si O O O O O O O O O O O Si Si O O Si O O Si O O O O Hf O O O O O O O O O O O Hf Hf Hf O Hf O O O O O Hf Hf O O Hf O Hf O O O Hf O O O O Hf Hf O O Hf O O O O Hf Hf O O Hf Hf O O Hf O O Hf O O O Hf Hf O O O Hf O Hf O Hf O O O O Sc O Sc O Ag O Sc O O O Sc Sc Sc Ag O", "tags": "111010101100101011100001100001100000100110101101111001101110001000011100111121222112111212221112212122221211222122212111211211122111122112212222111111111111111111", "positions_angstrom": [[6.753, 9.124, 11.139], [10.407, 1.141, 10.487], [2.745, 9.723, 11.792], [9.895, 1.526, 6.39], [3.707, 2.954, 12.966], [2.95, 8.216, 5.668], [3.138, 9.184, 13.258], [3.954, 6.67, 9.093], [9.541, 3.686, 12.723], [0.093, 0.546, 11.984], [7.539, 0.433, 5.622], [5.524, 9.154, 5.593], [0.863, 6.74, 12.252], [8.316, 4.594, 8.034], [7.628, 0.725, 12.919], [4.426, 3.384, 8.916], [2.376, 2.537, 15.154], [7.224, 4.542, 9.185], [2.045, 2.574, 10.663], [0.412, 2.685, 6.933], [1.203, 8.597, 7.579], [1.874, 0.763, 8.558], [1.94, 2.366, 6.517], [7.031, 6.022, 9.86], [7.806, 6.313, 11.224], [10.326, 4.081, 6.368], [7.068, 9.426, 6.063], [8.041, 10.284, 8.663], [0.317, 2.795, 8.562], [5.54, 8.575, 10.248], [3.823, 2.992, 14.654], [9.375, 7.399, 7.614], [2.1, 6.208, 7.162], [9.219, 7.242, 5.996], [4.06, 9.236, 6.323], [2.875, 1.327, 7.368], [0.768, 1.478, 13.063], [3.12, 4.274, 8.588], [8.546, 5.795, 5.671], [8.104, 3.6, 11.968], [6.498, 10.153, 12.373], [1.636, 7.568, 6.39], [7.527, 7.812, 11.738], [5.764, 4.244, 8.563], [7.864, 3.602, 10.351], [3.441, 2.283, 11.496], [8.265, 1.59, 6.499], [4.198, 8.274, 9.382], [0.404, 6.724, 10.695], [4.552, 2.934, 10.482], [7.7, 10.021, 10.185], [0.289, 7.352, 5.463], [3.415, 0.221, 6.324], [9.417, 6.042, 11.017], [3.065, 8.8, 10.452], [9.588, 9.929, 8.327], [7.526, 5.156, 12.372], [3.489, 0.661, 11.57], [9.1, 0.099, 12.503], [7.849, 1.303, 8.077], [10.303, 8.498, 8.377], [2.657, 5.803, 8.637], [1.449, 5.93, 9.75], [7.112, 9.356, 7.695], [8.732, 4.411, 6.49], [4.313, 8.902, 7.874], [8.168, 8.371, 5.462], [1.071, 1.81, 9.586], [1.096, 9.774, 11.798], [0.008, 8.083, 9.923], [4.19, 2.051, 8.013], [7.878, 3.098, 5.997], [4.092, 9.608, 18.19], [0.589, 4.953, 14.741], [0.707, 5.953, 19.853], [5.707, 5.589, 17.444], [0.716, 4.188, 23.537], [7.684, 9.556, 16.31], [4.217, 4.188, 23.537], [0.717, 9.437, 23.538], [9.469, 1.779, 21.528], [4.325, 0.425, 19.79], [0.631, 0.459, 19.852], [7.717, 9.436, 23.537], [7.67, 9.446, 18.296], [0.934, 6.174, 16.387], [5.952, 6.701, 19.215], [4.218, 9.436, 23.537], [4.187, 6.369, 16.218], [5.968, 9.754, 21.718], [5.966, 1.781, 21.528], [9.468, 9.753, 21.717], [8.96, 6.823, 14.611], [5.892, 0.355, 17.75], [8.945, 3.604, 17.027], [2.466, 8.286, 23.108], [4.214, 6.996, 23.475], [4.843, 3.064, 18.443], [9.468, 3.037, 23.11], [9.755, 2.329, 15.716], [4.218, 5.621, 22.007], [7.719, 4.187, 23.538], [7.72, 6.995, 23.478], [4.219, 1.747, 23.485], [9.445, 6.718, 19.173], [2.467, 4.506, 21.719], [4.21, 5.903, 19.904], [5.963, 8.694, 19.124], [9.468, 4.501, 21.715], [5.968, 3.036, 23.111], [9.468, 8.286, 23.109], [9.63, 5.554, 17.292], [0.717, 6.995, 23.482], [4.219, 0.374, 22.012], [2.462, 7.032, 21.524], [5.751, 7.045, 15.197], [0.718, 1.746, 23.483], [2.31, 10.229, 17.252], [7.48, 6.514, 15.958], [0.784, 9.582, 18.362], [2.469, 1.784, 21.53], [2.422, 5.551, 17.444], [9.526, 1.55, 19.453], [2.467, 3.038, 23.112], [4.074, 7.548, 17.892], [4.394, 9.578, 16.021], [2.492, 6.774, 19.282], [5.969, 4.504, 21.72], [5.968, 7.03, 21.526], [5.809, 1.688, 19.338], [7.714, 5.838, 19.858], [9.99, 3.222, 18.675], [7.509, 4.522, 15.854], [7.719, 0.371, 22.01], [0.717, 5.623, 22.008], [0.43, 9.771, 15.382], [9.538, 0.322, 17.765], [7.717, 1.745, 23.48], [0.719, 0.374, 22.011], [9.361, 8.704, 19.216], [7.72, 5.621, 22.008], [9.471, 7.029, 21.526], [5.967, 8.286, 23.108], [2.468, 9.758, 21.72], [7.586, 0.755, 14.509], [7.706, 7.35, 17.803], [2.427, 7.354, 15.458], [9.867, 5.633, 13.316], [7.387, 2.673, 17.856], [9.283, 0.276, 15.739], [0.642, 7.617, 17.768], [10.228, 8.515, 13.705], [7.355, 2.229, 12.387], [5.954, 0.22, 15.743], [4.218, 4.488, 15.279], [2.418, 8.776, 19.334], [7.696, 0.599, 19.801], [5.756, 3.606, 16.829], [2.476, 9.462, 15.277], [0.623, 2.894, 14.373], [2.932, 6.858, 13.206], [5.058, 2.109, 15.307]]}, "structure_after_r2SCAN": {"cell_angstrom": [10.5, 10.5, 29.0], "elements": "Si O Si O O O O O O Si O O O O Si Si O Si O Si O O O O Si O Si Si O O Si O O Si Si Si O O O Si O Si O O O Si Si Si Si O O O O O O O O O O O Si Si O O Si O O Si O O O O Hf O O O O O O O O O O O Hf Hf Hf O Hf O O O O O Hf Hf O O Hf O Hf O O O Hf O O O O Hf Hf O O Hf O O O O Hf Hf O O Hf Hf O O Hf O O Hf O O O Hf Hf O O O Hf O Hf O Hf O O O O Sc O Sc O Ag O Sc O O O Sc Sc Sc Ag O", "tags": "111010101100101011100001100001100000100110101101111001101110001000011100111121222112111212221112212122221211222122212111211211122111122112212222111111111111111111", "positions_angstrom": [[6.754, 9.077, 11.142], [10.398, 1.079, 10.422], [2.707, 9.644, 11.696], [9.895, 1.526, 6.39], [3.708, 2.735, 12.93], [2.95, 8.216, 5.668], [3.192, 9.04, 13.096], [3.954, 6.67, 9.093], [9.47, 3.509, 12.521], [0.103, 0.502, 11.922], [7.539, 0.433, 5.622], [5.524, 9.154, 5.593], [0.952, 6.622, 12.185], [8.316, 4.594, 8.034], [7.624, 0.691, 12.922], [4.426, 3.384, 8.916], [2.574, 1.935, 15.157], [7.217, 4.531, 9.174], [2.047, 2.563, 10.62], [0.412, 2.685, 6.933], [1.203, 8.597, 7.579], [1.874, 0.763, 8.558], [1.94, 2.366, 6.517], [7.064, 6.009, 9.85], [7.813, 6.25, 11.243], [10.326, 4.081, 6.368], [7.068, 9.426, 6.063], [8.041, 10.284, 8.663], [0.317, 2.795, 8.562], [5.51, 8.553, 10.276], [3.93, 2.567, 14.583], [9.375, 7.399, 7.614], [2.1, 6.208, 7.162], [9.219, 7.242, 5.996], [4.06, 9.236, 6.323], [2.875, 1.327, 7.368], [0.899, 1.463, 12.874], [3.12, 4.274, 8.588], [8.546, 5.795, 5.671], [7.992, 3.505, 11.906], [6.51, 10.084, 12.391], [1.636, 7.568, 6.39], [7.54, 7.764, 11.731], [5.764, 4.244, 8.563], [7.76, 3.502, 10.294], [3.426, 2.179, 11.431], [8.265, 1.59, 6.499], [4.196, 8.262, 9.367], [0.4, 6.677, 10.668], [4.545, 2.902, 10.47], [7.686, 9.98, 10.176], [0.289, 7.352, 5.463], [3.415, 0.221, 6.324], [9.423, 5.978, 11.015], [2.99, 8.742, 10.343], [9.588, 9.929, 8.327], [7.441, 5.059, 12.312], [3.468, 0.559, 11.407], [9.111, 0.131, 12.476], [7.849, 1.303, 8.077], [10.303, 8.498, 8.377], [2.657, 5.803, 8.637], [1.418, 5.892, 9.693], [7.112, 9.356, 7.695], [8.732, 4.411, 6.49], [4.313, 8.902, 7.874], [8.168, 8.371, 5.462], [1.061, 1.796, 9.574], [1.066, 9.699, 11.749], [-0.023, 8.041, 9.915], [4.19, 2.051, 8.013], [7.878, 3.098, 5.997], [4.118, 9.146, 17.983], [0.802, 4.543, 14.544], [0.721, 5.5, 19.623], [5.771, 5.18, 17.229], [0.719, 3.678, 23.322], [7.722, 9.122, 16.052], [4.22, 3.678, 23.322], [0.72, 8.927, 23.323], [9.472, 1.268, 21.313], [4.339, -0.056, 19.563], [0.63, 0.007, 19.667], [7.72, 8.926, 23.322], [7.711, 8.984, 18.065], [0.95, 5.814, 16.19], [5.968, 6.242, 19.034], [4.221, 8.926, 23.322], [4.22, 5.962, 16.038], [5.971, 9.244, 21.503], [5.968, 1.271, 21.313], [9.471, 9.243, 21.502], [9.105, 6.373, 14.525], [5.941, -0.104, 17.54], [9.0, 3.172, 16.913], [2.469, 7.776, 22.893], [4.217, 6.486, 23.26], [4.904, 2.612, 18.256], [9.471, 2.527, 22.895], [9.876, 1.94, 15.628], [4.221, 5.111, 21.792], [7.722, 3.677, 23.323], [7.723, 6.485, 23.263], [4.222, 1.237, 23.269], [9.456, 6.269, 18.988], [2.47, 3.996, 21.504], [4.237, 5.4, 19.685], [6.006, 8.227, 18.896], [9.471, 3.991, 21.5], [5.971, 2.526, 22.896], [9.471, 7.776, 22.894], [9.702, 5.086, 17.112], [0.72, 6.485, 23.266], [4.222, -0.136, 21.797], [2.464, 6.522, 21.309], [5.786, 6.592, 14.974], [0.721, 1.236, 23.268], [2.3, 9.758, 17.065], [7.504, 6.052, 15.773], [0.814, 9.126, 18.229], [2.472, 1.274, 21.314], [2.423, 5.158, 17.231], [9.522, 1.086, 19.254], [2.47, 2.528, 22.897], [4.113, 7.087, 17.723], [4.417, 9.14, 15.846], [2.526, 6.281, 19.104], [5.972, 3.994, 21.504], [5.971, 6.519, 21.311], [5.837, 1.21, 19.146], [7.726, 5.349, 19.628], [10.061, 2.756, 18.528], [7.568, 4.068, 15.695], [7.722, -0.139, 21.795], [0.72, 5.113, 21.793], [0.484, 9.543, 14.998], [9.572, -0.162, 17.565], [7.72, 1.235, 23.265], [0.722, -0.136, 21.796], [9.364, 8.252, 19.052], [7.723, 5.11, 21.793], [9.474, 6.519, 21.311], [5.97, 7.776, 22.892], [2.472, 9.248, 21.505], [7.635, 0.628, 14.505], [7.775, 6.905, 17.582], [2.472, 6.977, 15.241], [10.071, 5.296, 13.179], [7.467, 2.209, 17.748], [9.322, -0.08, 15.563], [0.576, 7.232, 17.514], [10.054, 8.22, 13.523], [7.219, 2.166, 12.392], [6.004, -0.232, 15.556], [4.26, 4.048, 15.222], [2.434, 8.282, 19.135], [7.704, 0.095, 19.589], [5.839, 3.177, 16.67], [2.494, 9.11, 15.1], [0.868, 2.512, 14.466], [3.14, 6.706, 12.981], [5.203, 1.703, 15.127]]}, "run_times": ["melt and quench of 2 cells with the learned potential PET-MAD, 64 runs (162 atoms): 1,986 to 4,595 s each on 4 vCPUs (AMD EPYC, Intel Xeon).", "r²SCAN relaxation, 125 runs (162 atoms): 136 to 668 s each on 16 vCPUs (AMD EPYC, Intel Xeon).", "HSE06 single point, 4 runs (162 atoms): 524 to 683 s each on 16 vCPUs (AMD EPYC)."]}